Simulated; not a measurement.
{"formula": "La2Si2O7", "space_group": "C2/m", "property": "point defect", "of": {"defect": "interstitial O"}, "method": {"name": "HSE06 supercell at one k-point, with the atoms held where r²SCAN left them after a search in PBEsol, and corrected for its size", "program": "VASP 6.6.1, with our DFT code for the band gap and the permittivities, and pydefect 0.10.1 for the correction"}, "notes": ["Charges from +2 to −2 were calculated, in a supercell of 66 atoms whose images lie 9.5 Å apart. There, at one mean-value k-point, away from Γ, VASP relaxed 16 defect structures with PBEsol, and then, with r²SCAN, the best at each charge that the defect held. A relaxation stops, often at its first step in the second functional, once it is predicted to gain under 4 meV more in the first or 8 meV in the second, and that gain is counted. One that runs out of steps may have up to 50 meV left. The size correction (after Kumagai and Oba) uses a static permittivity of 9.8 to 11.5 by axis.", "Each charge's spin was chosen at a k-point that splits degenerate levels, and in PBEsol unless another came close there, so a higher one may be the true one. Only its likeliest places were calculated, so a lower one may have been missed. Only the nearest neighbours are listed, so longer bonds may be left out.", "The remaining notes are on the crystal's structure and ground state.", "The gap in r²SCAN is typically 20 to 30% too narrow, by our tests."], "caution": "Some of these results are doubtful; see the notes after them.", "values": {"host_band_gap_eV": 6.22, "stable_charges": [2, 1, 0, -2], "further_charges_may_be_stable": true, "transition_levels": [{"charges": "+2/+1", "above_valence_band_eV": 0.29, "below_conduction_band_eV": 5.93}, {"charges": "+1/0", "above_valence_band_eV": 0.72, "below_conduction_band_eV": 5.51}, {"charges": "0/-2", "above_valence_band_eV": 3.01, "below_conduction_band_eV": 3.21}]}, "structure": {"cell": {"a": 7.269, "b": 9.497, "c": 4.771, "beta": 100.81}, "sites": [["La", "4g", 0, 0.3029, 0], ["Si", "4i", 0.2116, 0, 0.4194], ["O", "2c", 0, 0, 0.5], ["O", "4i", 0.3647, 0, 0.7146], ["O", "8j", 0.2344, 0.1415, 0.2347]], "relaxed_in": "r²SCAN", "starting_structure": "a calculated one from the Alexandria database"}, "ground_state": {"method": "r²SCAN", "program": "our DFT code", "energy_above_hull_meV_per_atom": 62, "magnetic_order": "none"}, "notes_on_the_results": {"notes": ["VASP then ran HSE06 on five of the defect's structures and on the perfect cell, with the atoms held. Those are the states that were stable in r²SCAN or might become so, and the hybrid hasn't tested any other charge. The valence-band top is the perfect cell's highest level, moved by r²SCAN's step from its k-point to the true top, and the gap of 6.2 eV is HSE06's by our DFT code.", "As the Fermi level rises through the gap, the defect's charge goes from +2 to +1, then 0, then −2. (+2/+1) lies 0.29 eV above the valence-band top and 5.93 eV below the conduction-band bottom. (+1/0) lies 0.72 eV above the valence-band top and 5.51 eV below the conduction-band bottom. (0/−2) lies 3.01 eV above the valence-band top and 3.21 eV below the conduction-band bottom. It takes more than one electron at once, but there the charge −1 lies 0.02 eV higher, so near that a negative U isn't shown.", "Counting from the valence-band top, the study from r²SCAN's energies, in the same gap, has (+2/+1) at 0.04 eV; (+1/0) at 0.89 eV; (0/−1) at 2.79 eV; (−1/−2) at 2.96 eV.", "At a charge of −2, it has 2 La at 2.15 Å. At a charge of 0, it has 1 O at 1.50 Å. At a charge of +1, with one unpaired electron and 79% of the atoms' spin on two O, it has 1 O at 1.44 Å. At a charge of +2, it has 2 O at 1.48 to 1.52 Å.", "At a charge of +2, HSE06 leaves a force of 1.5 eV/Å, net of any in the perfect cell, on an atom, so that state might gain up to some tenths of an eV by relaxing.", "Much of the conduction-band bottom lies on La, whose 4f levels r²SCAN misplaces, so the defect's levels are less sure than usual. That near the valence-band top, and at so high a charge, (+2/+1) may not lie in the gap at all, given the error of the correction for the cell's size.", "In the study in r²SCAN, the last hole at a charge of +2 and +1 is bound hardly more deeply, if at all, than one that traps itself in the perfect crystal, which gains 0.86 eV with its self-interaction avoided. So it may belong or pass to the host, and those charges may not be stable. HSE06 often makes so wide a gap too narrow, by a few tenths of an eV or, in the widest, by over 2 eV, so levels may lie further from one edge or both than is given, and one just inside the true gap may be missed.", "The remaining notes are on the crystal's structure and ground state.", "The crystal lies 62 meV per atom above another structure of this formula, in space group P4_1."], "on_the_method": {"known_error": "This sort of defect wasn't checked systematically, but donors' levels deeper than 0.1 eV were 0.3 eV from measured ones on average, and anion vacancies' 0.5 eV."}}, "run_times": {"this_property": ["Our DFT code, r²SCAN single point (11 atoms, 75 k-points): 8 s on 4 vCPUs (AMD EPYC).", "Our DFT code, HSE06 single point with band energies (11 atoms, 36 k-points, bands at 3 k-points): 42 s on 16 vCPUs (AMD EPYC).", "Our DFT code, r²SCAN single point with band energies (11 atoms, 135 k-points, bands at 4 k-points): 10 s on 4 vCPUs (AMD EPYC).", "Our DFT code, r²SCAN DFPT Γ-point phonons, permittivity and Born charges with their ground state (11 atoms, 75 k-points, further k-points of its own for the field's response): 17 s on 16 vCPUs (AMD EPYC).", "pydefect, finite-size charge corrections, 19 runs: 2 to 5 s each on 4 vCPUs (Intel Xeon), summing to 43 s.", "Its runs, timed or not, include those on the perfect crystal, and the semilocal search for the defect's structures."]}}